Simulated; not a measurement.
{"material": "amorphous Ta₄₈Hf₄₀Si₁₂ oxide", "family": "amorphous high-κ oxides", "design": {"base": "Ta", "second": "Hf", "second_percent": 40, "third": "Si", "third_percent": 12, "fourth": null, "fourth_percent": 0, "nitrogen": 0}, "nominal_atomic_percent": {"Hf": 12.35, "O": 69.14, "Si": 3.7, "Ta": 14.81}, "method": "One cell of this glass, which learned potentials quenched from the melt and DFT then relaxed. One cell's values scatter about the glass's. Springs kept the hot anions from pairing. So fast a quench leaves more disorder than a real glass has, and the composition may really crystallise or unmix. VASP then calculated the cells in r²SCAN+rVV10 at one k-point, without spin. A learned potential proposes how the ions follow a strain or a field, and directions in which it slides are pinned. That can leave one cell's modulus a fifth too high. The moduli are Voigt's averages, an upper bound. Neighbours are counted within 1.32 times the cation's usual distance to its three nearest anions, and their means are over the cations. The mean bond length averages each kind of bond's median. The formation energy is from the elements' crystals and molecules, with no correction. The electrons' responses are plain r²SCAN's. The spectrum is of independent electrons on a finer mesh, with the empty bands raised by HSE06's shift. Tauc's line is fitted where α is 30,000 to 200,000 per cm, and no gap is given where it ends well below the cells' lowest transitions. The index is at 633 nm, from ε∞ in a finite field, with that spectrum's dispersion.", "check_against_measurements": {"summary": "Against measurements on dense films and bulk glasses of oxides and oxynitrides, this method's mean error, and its root-mean-square error in a change, were: density 1% low and 5% (45 cases); Young's modulus 18% low and 21% (29 cases); index 1% high and 3% (34 cases); dielectric constant κ 3% low and 37% (76 cases); Tauc gap 13% low and 23% (31 cases, and 1 with no value). Over amorphous materials of all sorts, they were 1% high and 2% for 50 bond lengths, and 1% high and 13% for 53 coordination numbers. No formation energy or thermal conductivity was compared.", "properties": {"density": {"bar": "met", "least_change_taken_as_resolved": "12%"}, "Young's modulus": {"bar": "missed, with an error in a change of 21% (23% among films), against a bar of 11% and 64% for predicting no change", "least_change_taken_as_resolved": "26%"}, "refractive index": {"bar": "missed, with an error in a change of 4.1% among films, against a bar of 3.5% and 19% for predicting no change", "least_change_taken_as_resolved": "7%"}, "dielectric constant κ": {"bar": "missed, with an error in a change of 37% (45% among films), against a bar of 15% and 90% for predicting no change", "least_change_taken_as_resolved": "57%"}, "Tauc gap": {"bar": "missed, with an error in a change of 23%, against a bar of 9% and 39% for predicting no change", "least_change_taken_as_resolved": "26%"}, "mean bond length": {"bar": "missed, with an error in a change of 2.7% among films, against a bar of 2% and 22% for predicting no change", "least_change_taken_as_resolved": "4%"}, "mean coordination number": {"bar": "missed, with an error in a change of 13% (15% among films), against a bar of 10% and 69% for predicting no change", "least_change_taken_as_resolved": "17%"}}}, "atoms_in_the_cell": {"Hf": 12, "O": 67, "Si": 4, "Ta": 14}, "density_g_per_cm3": 7.486, "youngs_modulus_gpa": 108.955, "mean_coordination": 5.9, "mean_bond_length_angstrom": 2.003, "formation_energy_ev_per_atom": -3.268, "static_dielectric_constant": 15.961, "refractive_index": 1.994, "tauc_gap_ev": 4.841, "bulk_modulus_gpa": 79.28, "shear_modulus_gpa": 42.863, "electronic_dielectric_constant": 3.841, "hse06_gap_between_levels_at_gamma_ev": 4.662, "failures": [], "structure_from_the_learned_potential": {"cubic_cell_side_angstrom": 11.008, "positions_angstrom": {"Hf": [[7.17, 0.525, 0.241], [1.132, 1.007, 8.69], [3.699, 4.0, 7.274], [9.936, 2.978, 9.972], [1.67, 1.365, 1.064], [9.875, 1.326, 6.401], [4.573, 4.346, 0.816], [5.891, 2.325, 4.903], [0.197, 4.156, 1.827], [7.385, 10.396, 5.808], [3.461, 7.258, 1.406], [3.053, 4.022, 3.936]], "O": [[10.411, 8.286, 0.054], [5.988, 5.877, 5.022], [0.539, 0.115, 7.034], [6.776, 3.362, 6.502], [8.389, 1.091, 4.81], [6.505, 10.03, 10.11], [1.189, 6.931, 9.48], [9.765, 3.642, 3.303], [8.261, 1.805, 9.948], [9.355, 3.841, 0.771], [4.087, 3.08, 5.484], [2.654, 2.22, 8.098], [0.214, 5.752, 6.385], [9.406, 10.073, 6.376], [9.753, 10.325, 9.063], [5.147, 5.139, 8.079], [9.625, 10.343, 3.034], [9.593, 3.353, 6.065], [2.642, 0.8, 10.206], [1.649, 7.413, 4.85], [0.891, 10.521, 1.113], [1.262, 3.728, 4.762], [5.858, 1.576, 9.929], [2.042, 4.898, 8.087], [3.662, 3.832, 9.865], [8.901, 10.631, 0.612], [8.981, 5.72, 4.818], [3.072, 0.571, 2.265], [6.363, 3.461, 1.178], [2.987, 5.711, 0.179], [0.995, 3.378, 10.804], [3.109, 5.353, 5.733], [5.847, 5.668, 10.9], [5.435, 7.713, 1.579], [7.576, 5.642, 2.139], [3.276, 7.2, 7.847], [10.361, 8.014, 3.584], [2.079, 3.396, 2.209], [5.042, 2.393, 7.928], [7.871, 9.016, 4.439], [0.016, 1.178, 10.432], [7.18, 3.639, 3.975], [8.215, 6.642, 10.425], [0.295, 5.737, 0.483], [3.145, 8.299, 10.767], [5.742, 0.509, 1.656], [9.905, 7.714, 8.372], [1.254, 8.431, 7.24], [4.646, 2.524, 3.17], [1.845, 7.756, 2.363], [7.577, 4.056, 9.049], [0.438, 5.675, 3.271], [7.612, 6.072, 7.37], [1.143, 9.869, 9.254], [10.493, 4.901, 9.304], [3.97, 5.345, 2.49], [4.192, 9.651, 8.698], [5.986, 7.697, 9.078], [7.929, 1.142, 7.351], [4.016, 2.292, 0.686], [10.965, 1.914, 1.978], [10.624, 2.261, 8.162], [6.529, 9.648, 7.415], [5.816, 0.43, 5.166], [8.155, 1.735, 2.104], [10.923, 1.313, 4.693], [8.236, 8.259, 1.959]], "Si": [[8.995, 8.851, 3.3], [4.445, 1.351, 2.028], [0.785, 7.275, 3.474], [5.828, 9.307, 8.821]], "Ta": [[10.158, 6.742, 9.977], [10.538, 4.538, 5.031], [7.404, 5.118, 5.683], [2.634, 8.546, 8.994], [6.575, 5.902, 8.937], [1.621, 5.074, 9.972], [10.59, 9.403, 7.674], [10.524, 10.173, 10.908], [3.989, 1.992, 9.61], [7.914, 3.65, 2.185], [6.981, 2.393, 8.392], [9.713, 1.163, 3.294], [1.871, 6.616, 6.559], [7.103, 7.021, 1.079]]}}, "structure_relaxed_by_dft": {"cubic_cell_side_angstrom": 10.913, "positions_angstrom": {"Hf": [[7.113, 0.544, 0.306], [1.086, 1.005, 8.59], [3.702, 3.915, 7.201], [9.814, 2.978, 9.878], [1.677, 1.317, 1.056], [9.735, 1.334, 6.343], [4.451, 4.237, 0.89], [5.922, 2.266, 4.854], [0.244, 4.131, 1.818], [7.256, 10.265, 5.747], [3.456, 7.223, 1.422], [3.097, 4.021, 3.923]], "O": [[10.322, 8.183, 0.043], [5.912, 5.853, 5.008], [0.509, 0.125, 6.932], [6.704, 3.341, 6.471], [8.212, 1.151, 4.744], [6.477, 9.912, 10.098], [1.21, 6.874, 9.349], [9.659, 3.611, 3.255], [8.194, 1.744, 9.858], [9.289, 3.862, 0.756], [4.101, 3.014, 5.424], [2.609, 2.2, 8.014], [0.235, 5.689, 6.336], [9.296, 10.023, 6.249], [9.618, 10.229, 8.94], [5.121, 5.014, 8.084], [9.496, 10.281, 3.04], [9.423, 3.378, 6.013], [2.574, 0.733, 10.103], [1.679, 7.345, 4.807], [0.877, 10.403, 1.117], [1.25, 3.706, 4.618], [5.815, 1.524, 9.858], [2.081, 4.88, 7.995], [3.596, 3.749, 9.819], [8.822, 10.509, 0.628], [8.913, 5.733, 4.749], [3.005, 0.578, 2.376], [6.3, 3.395, 1.095], [2.994, 5.672, 0.191], [0.986, 3.312, 10.689], [3.118, 5.283, 5.674], [5.76, 5.612, 10.866], [5.396, 7.762, 1.584], [7.468, 5.625, 2.123], [3.329, 7.174, 7.762], [10.283, 7.991, 3.615], [2.2, 3.472, 2.083], [4.985, 2.292, 7.854], [7.746, 8.887, 4.393], [10.892, 1.156, 10.338], [7.123, 3.654, 3.928], [8.151, 6.545, 10.304], [0.344, 5.684, 0.459], [3.12, 8.249, 10.679], [5.695, 0.427, 1.738], [9.81, 7.623, 8.238], [1.272, 8.379, 7.163], [4.658, 2.561, 3.099], [1.814, 7.741, 2.317], [7.607, 3.999, 9.012], [0.4, 5.66, 3.227], [7.552, 6.03, 7.328], [1.086, 9.787, 9.147], [10.452, 4.846, 9.186], [3.979, 5.371, 2.524], [4.178, 9.633, 8.653], [5.917, 7.609, 9.079], [7.804, 1.083, 7.279], [3.97, 2.152, 0.683], [0.006, 1.935, 1.979], [10.488, 2.258, 8.067], [6.493, 9.511, 7.384], [5.693, 0.375, 5.097], [8.077, 1.736, 2.028], [10.784, 1.357, 4.664], [8.2, 8.18, 1.916]], "Si": [[8.901, 8.768, 3.28], [4.403, 1.288, 2.075], [0.788, 7.248, 3.448], [5.794, 9.218, 8.802]], "Ta": [[10.093, 6.669, 9.839], [10.434, 4.524, 4.976], [7.348, 5.089, 5.632], [2.623, 8.494, 8.909], [6.55, 5.822, 8.917], [1.654, 5.002, 9.888], [10.474, 9.324, 7.55], [10.43, 10.07, 10.79], [3.942, 1.908, 9.527], [7.829, 3.688, 2.128], [6.919, 2.354, 8.338], [9.594, 1.199, 3.242], [1.896, 6.563, 6.523], [7.005, 7.004, 1.026]]}}, "run_times": ["melt and quench on the learned potential PET-MAD-S 1.6, 6 runs (97 to 104 atoms): 7,212 to 8,776 s each on 4 vCPUs (AMD EPYC).", "r²SCAN+rVV10 relaxation in VASP, 6 runs (97 to 104 atoms): 458 to 3,772 s each on 16 vCPUs (AMD EPYC, Intel Xeon).", "r²SCAN response to a field in VASP, 4 runs (97 to 104 atoms): 937 to 4,345 s each on 16 vCPUs (AMD EPYC, Intel Xeon).", "r²SCAN response to a field in VASP (again, by damped steps, as the Born charges had missed their sum rule), 2 runs (97 to 104 atoms): 2,026 to 3,467 s each on 16 vCPUs (AMD EPYC).", "r²SCAN+rVV10 force constants in VASP, 4 runs (97 to 104 atoms): 519 to 882 s each on 16 vCPUs (AMD EPYC, Intel Xeon).", "r²SCAN+rVV10 elastic constants in VASP, 6 runs (97 to 104 atoms): 806 to 1,398 s each on 16 vCPUs (AMD EPYC, Intel Xeon).", "HSE06 levels in VASP, 4 runs (97 to 104 atoms): 212 to 348 s each on 16 vCPUs (AMD EPYC, Intel Xeon).", "r²SCAN optical spectrum in VASP, 4 runs (97 to 104 atoms): 492 to 811 s each on 16 vCPUs (AMD EPYC, Intel Xeon)."]}